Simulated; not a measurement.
{"formula": "RhPt12Zn3", "space_group": "P4/mmm", "property": "relaxed structure and formation energy", "method": {"name": "r²SCAN", "program": "our DFT code", "known_error": "On alloys and other crystals with few anions or none in our tests, it missed measured formation enthalpies by 0.05 eV per atom and volumes by 1.5% on average. Its competing phases and elements may have used any of our builds. Put on one zero, their energies agreed within 0.13 meV per atom in nine of ten, but about one magnetic run in fifty ended in another state."}, "notes": ["A learned potential took the relaxation's first steps, and DFT finished it. No distortion of lower symmetry was looked for, except any that an order of spins or orbitals brings, so the crystal may be unstable against one.", "The values with spin–orbit coupling rest on a further run, with no atom moved and the spins started along c. All the others leave it out. In our tests on six compounds, our DFT code and VASP differed by 0.01 eV per atom on average in the coupling's effect on the formation energy.", "The hull is built from a list of measured and predicted phases of these elements, in the same method. Most of those were relaxed by a learned potential and then loosely by DFT, which in a few left the potential's cell as it was.", "In our tests the cohesive energies of 22 transition metals missed by 0.4 eV per atom on average, and a compound carries its elements' errors in proportion.", "The states at the Fermi level are averaged over about 0.1 eV.", "A label such as Pt1 counts that element's sites, in the structure's order.", "The formation energy is relative to fcc Rh, fcc Pt and hcp Zn.", "Our list of phases has no other structure of this formula, so none was compared.", "The magnetic orders were compared without spin–orbit coupling, which is strong on Rh, and can change which is lowest.", "r²SCAN can give a metal moments that are too large, or that the real one lacks, and can choose the wrong order."], "caution": "Some of these results are doubtful; see the notes after them.", "values": {"formation_energy_eV_per_atom": -0.289, "energy_above_hull_meV_per_atom": 0, "cohesive_energy_eV_per_atom": 5.16, "band_gap_eV": 0.0, "states_at_fermi_level_per_eV_per_atom": 0.83, "unenhanced_sommerfeld_coefficient_mJ_per_K2_per_mol_of_atoms": 1.95, "density_g_per_cm3": 18.49, "volume_Å3_per_atom": 14.82, "magnetic_order": "antiferromagnetic", "kind_of_order_is_decided_in_this_method": false, "net_moment_μB_per_formula_unit": 0.0, "formation_energy_with_spin_orbit_eV_per_atom": -0.269, "band_gap_with_spin_orbit_eV": 0.0, "states_at_fermi_level_with_spin_orbit_per_eV_per_atom": 0.88, "dimensions_of_bonding": 3, "is_polar": false, "nearest_neighbours_Å": {"Pt–Zn": 2.74, "Pt–Pt": 2.75, "Rh–Pt": 2.76}, "neighbours": {"Rh": "12 Pt (4 at 2.76 and 8 at 2.77 Å) [cuboctahedron]", "Pt1": "4 Rh at 2.76 Å and 8 Pt at 2.77 Å [cuboctahedron]", "Pt2, Pt3 and Pt5": "8 Pt at 2.75 to 2.76 Å and 4 Zn at 2.74 to 2.76 Å [cuboctahedron]", "Pt4": "8 Pt (2 at 2.75, 4 at 2.76 and 2 at 2.77 Å), 2 Zn at 2.77 Å and 2 Rh at 2.77 Å [cuboctahedron]", "Zn1 and Zn2": "12 Pt at 2.74 to 2.77 Å [cuboctahedron]"}, "shortest_distances_of_other_pairs_Å": {"Zn–Zn": 3.87, "Rh–Rh": 3.9, "Rh–Zn": 3.93}, "lowest_mixture_of_other_formulas": [{"formula": "Pt5Zn", "space_group": "Cmmm", "share_of_atoms": 0.5, "formation_energy_eV_per_atom": -0.267, "structure_is_from": "Alexandria"}, {"formula": "Pt3Zn", "space_group": "Pm-3m", "share_of_atoms": 0.417, "formation_energy_eV_per_atom": -0.364, "structure_is_from": "the Materials Project"}, {"formula": "Rh3Pt", "space_group": "I4/mmm", "share_of_atoms": 0.083, "formation_energy_eV_per_atom": -0.023, "structure_is_from": "the Materials Project"}], "energy_above_that_mixture_meV_per_atom": -2}, "structure": {"cell": {"a": 3.9, "c": 15.585}, "sites": [["Rh", "1a", 0, 0, 0], ["Pt", "1c", 0.5, 0.5, 0], ["Pt", "1d", 0.5, 0.5, 0.5], ["Pt", "2h", 0.5, 0.5, 0.2505], ["Pt", "4i", 0, 0.5, 0.126], ["Pt", "4i", 0, 0.5, 0.3754], ["Zn", "1b", 0, 0, 0.5], ["Zn", "2g", 0, 0, 0.2519]], "relaxed_in": "r²SCAN", "before_relaxation": {"source": "a calculated one from the Alexandria database", "space_group": "P4/mmm", "cell": {"a": 3.927, "c": 15.78}, "sites": [["Rh", "1a", 0, 0, 0], ["Pt", "1c", 0.5, 0.5, 0], ["Pt", "1d", 0.5, 0.5, 0.5], ["Pt", "2h", 0.5, 0.5, 0.2507], ["Pt", "4i", 0, 0.5, 0.1261], ["Pt", "4i", 0, 0.5, 0.3755], ["Zn", "1b", 0, 0, 0.5], ["Zn", "2g", 0, 0, 0.252]]}}, "notes_on_the_results": {"notes": ["The magnetic order is undecided, since the lowest states are too close to rank with confidence."]}, "run_times": {"relaxation_and_ground_state": ["The learned potential PET-MAD, first guess at the structure, which DFT may not use (16 atoms): 10 s on 4 vCPUs (AMD EPYC).", "Our DFT code, r²SCAN single point, 4 runs (16 atoms): from 19 s (32 k-points, spin-polarised) to 46 s (200 k-points, spin-polarised, light settings) on 4 vCPUs (Intel Xeon), summing to 2.1 min.", "Our DFT code, r²SCAN single point, 11 runs (spin-polarised): from 8 s (16 atoms, 243 k-points, light settings) to 3.6 min (64 atoms, 64 k-points, light settings) on 16 vCPUs, summing to 9.3 min.", "Our DFT code, r²SCAN relaxation, 2 runs (16 atoms, 196 k-points, spin-polarised, 4 steps): 25 to 27 s each on 16 vCPUs.", "Our DFT code, r²SCAN single point with band energies (32 atoms, 576 k-points, bands at 77 k-points, spin-polarised): 5.3 min on 16 vCPUs (Intel Xeon).", "Our DFT code, r²SCAN single point with density of states (32 atoms, 64 k-points, 512-point k-mesh for the density of states, spin-polarised): 45 s on 16 vCPUs (AMD EPYC).", "Our DFT code, r²SCAN+SOC single point with density of states (32 atoms, 64 k-points, 512-point k-mesh for the density of states): 3.1 min on 16 vCPUs (AMD EPYC).", "Together these used 5.3 vCPU-hours."]}}